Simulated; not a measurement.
{"formula": "Al2S3", "space_group": "I4_1/amd", "property": "point defect", "of": {"defect": "interstitial S"}, "method": {"name": "HSE06 supercell at one k-point, with the atoms held where r²SCAN left them after a search in PBEsol, and corrected for its size", "program": "VASP 6.6.1, with our DFT code for the band gap and the permittivities, and pydefect 0.10.1 for the correction"}, "notes": ["Charges from 0 to −2 were calculated, in a supercell of 80 atoms whose images lie 10.0 Å apart. There, at one mean-value k-point, away from Γ, VASP relaxed eleven defect structures with PBEsol, and then, with r²SCAN, the best at each charge that the defect held. A relaxation stops, often at its first step in the second functional, once it is predicted to gain under 4 meV more in the first or 8 meV in the second, and that gain is counted. One that runs out of steps may have up to 50 meV left. The size correction (after Kumagai and Oba) uses a static permittivity of 10.2 to 10.7 by axis.", "Only its likeliest places were calculated, so a lower one may have been missed. Only the nearest neighbours are listed, so longer bonds may be left out.", "The remaining notes are on the crystal's structure and ground state.", "The gap in r²SCAN is typically 20 to 30% too narrow, by our tests."], "caution": "Some of these results are doubtful; see the notes after them.", "structure": {"origin_choice": 2, "cell": {"a": 7.049, "c": 29.966}, "sites": [["Al", "8c", 0, 0, 0], ["Al", "8e", 0, 0.25, 0.2047], ["Al", "16h", 0, 0.0204, 0.6683], ["S", "16h", 0, 0.0072, 0.7496], ["S", "16h", 0, 0.013, 0.078], ["S", "16h", 0, 0.0192, 0.4131]], "relaxed_in": "r²SCAN", "starting_structure": "a calculated one from the Materials Project"}, "values": {"host_band_gap_eV": 2.59, "stable_charges": [0, -2], "further_charges_may_be_stable": true, "transition_levels": [{"charges": "0/-2", "above_valence_band_eV": 2.3, "below_conduction_band_eV": 0.28}]}, "ground_state": {"method": "r²SCAN", "program": "our DFT code", "energy_above_hull_meV_per_atom": 0, "magnetic_order": "none"}, "notes_on_the_results": {"notes": ["VASP then ran HSE06 on four of the defect's structures and on the perfect cell, with the atoms held. Those are the states that were stable in r²SCAN or might become so, and the hybrid hasn't tested any other charge. The valence-band top is the perfect cell's highest level, moved by r²SCAN's step from its k-point to the true top, and the gap of 2.6 eV is HSE06's by our DFT code.", "As the Fermi level rises through the gap, the defect's charge goes from 0 to −2. (0/−2) lies 2.30 eV above the valence-band top and 0.28 eV below the conduction-band bottom. It takes more than one electron at once (negative U), and there the charge −1 lies 0.68 eV higher. No positive state was found to be stable in the gap.", "Counting from the valence-band top, the study from r²SCAN's energies, in the same gap, has (0/−2) at 2.36 eV.", "At a charge of −2, it has 3 Al at 2.23 to 2.31 Å and 1 S at 2.64 Å, and one S atom has moved 0.7 Å away from it. At a charge of 0, it has 1 S at 1.99 Å and 2 Al at 2.21 to 2.39 Å, and one S atom has moved 1.1 Å away from it.", "No run was made at a positive charge, since the search stops where PBEsol shows no level of the defect's own for more holes, so such a state isn't ruled out. That near the conduction-band bottom, and at so high a charge, (0/−2) may not lie in the gap at all, given the error of the correction for the cell's size.", "HSE06 often makes so wide a gap too narrow, by a few tenths of an eV or, in the widest, by over 2 eV, so levels may lie further from one edge or both than is given, and one just inside the true gap may be missed."], "on_the_method": {"known_error": "This sort of defect wasn't checked systematically, but donors' levels deeper than 0.1 eV were 0.3 eV from measured ones on average, and anion vacancies' 0.5 eV."}}, "run_times": {"this_property": ["Our DFT code, r²SCAN single point (40 atoms, 25 k-points): 17 s on 4 vCPUs (AMD EPYC).", "Our DFT code, HSE06 single point with band energies (40 atoms, 25 k-points, bands at 1 k-point): 2.5 min on 32 vCPUs (AMD EPYC).", "Our DFT code, r²SCAN single point with band energies (40 atoms, 25 k-points, bands at 4 k-points): 9 s on 16 vCPUs (AMD EPYC).", "Our DFT code, r²SCAN DFPT Γ-point phonons, permittivity and Born charges with their ground state (40 atoms, 25 k-points, further k-points of its own for the field's response): 2.0 min on 16 vCPUs (AMD EPYC).", "pydefect, finite-size charge corrections, 19 runs: 2 to 9 s each on 4 vCPUs, summing to 65 s.", "Its runs, timed or not, include those on the perfect crystal, and the semilocal search for the defect's structures."]}}